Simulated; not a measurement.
{"material": "A free film of antipolar orthorhombic (Pbca) HfO2 with (010) faces, 6 layers of cations thick, at its crystal's own lattice, with 2 × (HF taken up) on each face of the cell", "series": ["A free film of antipolar orthorhombic (Pbca) HfO2 with (010) faces, 6 layers of cations thick, at its crystal's own lattice, with both faces ended alike. What changes is the ending.", "A free film of a compound in the phase antipolar orthorhombic (Pbca) with (010) faces, 6 layers of cations thick, at its crystal's own lattice, with 2 × (HF taken up) on each face of the cell. What changes is the compound."], "method": "Plane-wave PAW DFT in VASP 6.6.1, with static nuclei and a 600 eV cutoff, on a neutral periodic film of Hf24O48F4H4 with 14 Å of vacuum and a dipole correction. It was cut from the crystal's r²SCAN+rVV10 structure (indexed on a cell of 9.976, 5.215 and 5.042 Å at 90.0°, 90.0° and 90.0°), with a face of 5.042 × 9.976 Å at 90.0°. Energies are on a 2×1 k-mesh that is shifted off Γ. Levels are on a 2×2 one with Γ, which can miss a band's edge, and so are HSE06's energies, as differences from r²SCAN+rVV10's. One-shot HSE06 is HSE06's energy and levels on r²SCAN+rVV10's orbitals, without self-consistency. There is no vibrational energy, substrate or electrode. The learned potential PET-MAD, with an electrostatic term of ours, relaxed 2068 arrangements of a face on 5 cuts of the crystal, with the inside held, and then 122 whole films. With its steps, r²SCAN+rVV10 relaxed 3 structures, and this is the lowest that keeps the phase. The others ended +0.00 and +0.03 eV from it. No larger cell was searched, and no other phase unless the film fell into it. Every atom was free, with no symmetry. The other functionals' values are single points on that structure and on its crystal's. By our own marks, a film keeps its phase if at most a twentieth of its middle layers' bonds break, as few are new, and as vectors they lie within 0.35 Å of the crystal's on average. A bond that moves by over 1.2 Å counts as broken.", "known_errors": ["We have no measured energy for this sort of ending.", "The crystals' ionisation energies in HSE06, one-shot or self-consistent, against 9 from photoemission on oxides and GaN: 7% off on average (our mark is 10%), and 3 are too large in size; the changes between them are 71% off (mark 50%), and 24 of 27 go the right way. This missed our marks.", "A search with twice the effort, from another seed, found a lower form, by over 0.02 J/m², in 3 of 34 films with an ending or moved ions that keep their phase. The largest gain was 0.09 J/m², or 8% of their mean surface energy.", "The records give the forms so found, but a film with no such start may have missed as much.", "With hydrogen on the faces, the levels depend on which of several nearly tied arrangements is lowest. In 33 of our first 94 watered films with several forms, those within 0.1 eV of each other differed by over 0.5 eV in the vacuum's step, and by up to 1.9 eV, or 30% of an ionisation energy.", "In PBEsol, Quantum ESPRESSO's energies for each area differ from VASP's by 1.1% on average, in 82 of our bare films.", "On average over the 348 of our bare HfO2 films that had both, one-shot HSE06 differs from self-consistent HSE06 by 0.3% in the energy for each area, +0.05 eV (+0.6%) in the ionisation energy and +0.13 eV (+2.5%) in the gap.", "Another code, our DFT code, with its own PAW files, puts the polar, antipolar and tetragonal crystals' r²SCAN+rVV10 energies over the monoclinic's within 2.1 meV per cation of VASP's, and within 3.5%."], "doubts": ["Some of these results are doubtful; see the notes after them."], "thickness_at_the_crystal's_density_nm": 1.56, "r²SCAN+rVV10_phase": "Of the 84 bonds that its middle has as cut, it has broken 0, and it has made 0 new. As vectors they lie 0.03 Å from the crystal's. The coordination there is 6.9. So it keeps its phase.", "energies": {"about": "The film's energy over that of its crystal and the gases, for the area of its two faces, so it's their mean. The cell takes up 4 HF, as free molecules at 0 K.", "surface_energy_J_per_m2": {"r²SCAN+rVV10": 0.324, "r²SCAN": 0.14, "PBEsol": 0.161, "LDA": 0.154, "one-shot HSE06": 0.129, "spread_as_percent_of_the_main_value": 60}, "the_compound's_usual_phase": "monoclinic (P2₁/c)", "the_film's_energy_over_that_phase's_crystal_and_the_gases_meV_per_cation": {"r²SCAN+rVV10": 108.7, "r²SCAN": 80.7, "PBEsol": 84.4, "LDA": 69.2, "one-shot HSE06": 90.7}, "its_own_crystal's_part_of_that_meV_per_cation": {"r²SCAN+rVV10": 24.0, "r²SCAN": 44.1, "PBEsol": 42.3, "LDA": 28.9, "one-shot HSE06": 56.9}, "coverage": "3.98 × (HF taken up) per nm²", "energy_of_the_change_from_the_bare_film_eV": {"for": "each (HF taken up)", "r²SCAN+rVV10": -2.989, "r²SCAN": -2.844, "PBEsol": -2.592, "LDA": -2.951, "one-shot HSE06": -2.56, "methods_agree_on_the_sign": "yes"}}, "r²SCAN+rVV10_stress": {"about": "The film's stress beyond its crystal's, as the mean of its two faces. It's positive where a face would shrink, and x is along the cell's first axis.", "surface_stress_N_per_m": {"xx": 0.08, "yy": -0.18, "xy": 0.0}}, "levels_eV": {"the_top's_vacuum_over_the_bottom's": {"r²SCAN+rVV10": -0.01, "r²SCAN": -0.01, "PBEsol": -0.01, "LDA": -0.01}, "about_the_edges": "Against the vacuum beside each face. The film's own edges are its last filled and first empty levels, wherever in the film they lie. The crystal's edges are those of the bulk, placed by the mean potential at the middle layers' cations, so they leave out surface states and confinement.", "the_film's_own_edges": {"r²SCAN+rVV10": {"top": {"ionisation_energy": 7.69, "electron_affinity": 2.9}, "bottom": {"ionisation_energy": 7.7, "electron_affinity": 2.91}, "gap": 4.79}, "one-shot HSE06": {"top": {"ionisation_energy": 8.45, "electron_affinity": 2.41}, "bottom": {"ionisation_energy": 8.46, "electron_affinity": 2.42}, "gap": 6.04}}, "the_crystal's_edges": {"r²SCAN+rVV10": {"top": {"ionisation_energy": 7.85, "electron_affinity": 2.93}, "bottom": {"ionisation_energy": 7.86, "electron_affinity": 2.94}, "gap": 4.92}, "one-shot HSE06": {"top": {"ionisation_energy": 8.61, "electron_affinity": 2.43}, "bottom": {"ionisation_energy": 8.62, "electron_affinity": 2.44}, "gap": 6.18}}, "change_in_the_crystal's_ionisation_energy_from_the_bare_film_as_the_faces'_mean": {"r²SCAN+rVV10": -1.43, "one-shot HSE06": -1.44, "methods_agree_on_the_sign": "yes"}}, "r²SCAN+rVV10_structure": {"about": "Coordinations are Hoppe's effective ones, with their weighted bond lengths. An anion's charge is Bader's, with its hydrogens'. A face's anions are those down to 1.2 Å under its outer layer of cations.", "space_group_within_0.05_A": "Pca2_1", "its_cut_leaves_two_like_faces": true, "the_crystal": {"coordination": 6.9, "bond_A": 2.132, "bader_charge_e": 2.66, "anions": ["8 O on 3 cations at 2.10 Å, -1.32 e", "8 O on 4 cations at 2.17 Å, -1.34 e"]}, "layers_of_cations_from_the_top": {"coordination": [6.2, 6.9, 6.9, 6.9, 6.9, 6.2], "bond_A": [2.096, 2.131, 2.132, 2.132, 2.131, 2.096], "bader_charge_e": [2.66, 2.66, 2.66, 2.66, 2.66, 2.66]}, "spacings_between_them_A": [2.579, 2.617, 2.604, 2.618, 2.579], "their_changes_from_the_crystal's_percent": [-1.1, 0.4, -0.2, 0.4, -1.1], "each_face's_anions_and_any_foreign_ones_inside": {"top": ["2 F on 2 cations at 2.13 Å, -0.76 e", "2 O on 2 cations at 1.98 Å, -1.26 e", "2 O on 3 cations at 2.10 Å, -1.33 e", "2 OH on 2 cations at 2.17 Å, -0.65 e"], "bottom": ["2 F on 2 cations at 2.13 Å, -0.76 e", "2 O on 2 cations at 1.98 Å, -1.26 e", "2 O on 3 cations at 2.10 Å, -1.33 e", "2 OH on 2 cations at 2.17 Å, -0.65 e"]}, "cell_A": [[5.042, 0.0, 0.0], [0.0, 9.976, 0.0], [0.0, 0.0, 30.1]], "fractional_positions": {"H": "0.8295 0.8980 0.7677; 0.6665 0.3967 0.7671; 0.1653 0.3972 0.2324; 0.3281 0.8973 0.2323", "O": "0.9652 0.9570 0.7557; 0.5302 0.4565 0.7557; 0.5550 0.7598 0.7444; 0.9386 0.2602 0.7443; 0.4108 0.2169 0.6942; 0.0833 0.7169 0.6941; 0.4831 0.4858 0.6732; 0.0111 0.9857 0.6732; 0.9872 0.4768 0.6716; 0.5070 0.9768 0.6716; 0.6043 0.7180 0.6534; 0.8898 0.2180 0.6534; 0.3684 0.2947 0.6078; 0.1257 0.7947 0.6078; 0.9863 0.5268 0.5890; 0.5077 0.0268 0.5890; 0.4865 0.5289 0.5840; 0.0076 0.0289 0.5840; 0.8661 0.2944 0.5652; 0.6280 0.7944 0.5652; 0.1240 0.7139 0.5216; 0.3700 0.2139 0.5216; 0.9982 0.9806 0.5015; 0.4956 0.4806 0.5015; 0.9956 0.4806 0.4982; 0.4983 0.9806 0.4982; 0.8700 0.2139 0.4781; 0.6239 0.7139 0.4781; 0.1278 0.7944 0.4345; 0.3659 0.2944 0.4345; 0.9862 0.5289 0.4157; 0.5074 0.0289 0.4157; 0.0076 0.0268 0.4107; 0.4861 0.5267 0.4107; 0.6254 0.7946 0.3919; 0.8682 0.2946 0.3919; 0.1040 0.7178 0.3463; 0.3895 0.2179 0.3463; 0.0065 0.9767 0.3281; 0.4866 0.4767 0.3281; 0.9826 0.4856 0.3265; 0.5106 0.9857 0.3265; 0.5829 0.7168 0.3055; 0.9104 0.2168 0.3055; 0.0549 0.7600 0.2553; 0.4383 0.2600 0.2553; 0.0292 0.4566 0.2441; 0.4642 0.9567 0.2440", "F": "0.4736 0.0342 0.7552; 0.0216 0.5344 0.7552; 0.9726 0.0342 0.2446; 0.5207 0.5342 0.2446", "Hf": "0.2199 0.3778 0.7189; 0.2746 0.8777 0.7189; 0.7299 0.6125 0.7127; 0.7645 0.1126 0.7126; 0.2406 0.6184 0.6362; 0.2535 0.1184 0.6362; 0.7352 0.3864 0.6239; 0.7590 0.8863 0.6239; 0.2388 0.3888 0.5492; 0.2552 0.8888 0.5492; 0.7462 0.1190 0.5370; 0.7478 0.6189 0.5370; 0.2476 0.6189 0.4627; 0.2462 0.1189 0.4627; 0.7387 0.3888 0.4505; 0.7551 0.8888 0.4505; 0.2348 0.3863 0.3758; 0.2587 0.8863 0.3758; 0.7532 0.1183 0.3635; 0.7402 0.6183 0.3635; 0.2293 0.6124 0.2871; 0.2639 0.1124 0.2871; 0.7739 0.8776 0.2808; 0.7192 0.3776 0.2808"}}, "notes_on_the_results": {"doubts": ["The bare film that its change counts from is only metastable, 0.07 J/m² over one that has left the phase, in r²SCAN+rVV10."]}, "run_times": ["a crystal's r²SCAN+rVV10 relaxation in VASP, with steps from PET-MAD, 2 runs (12 to 24 atoms): 473 to 482 s each on 16 vCPUs (AMD EPYC).", "a search of the faces with the learned potential PET-MAD, 14 runs (72 to 80 atoms): 266 to 1,522 s each on 16 vCPUs (AMD EPYC, Intel Xeon).", "a film's r²SCAN+rVV10 relaxation in VASP, with steps from PET-MAD, 12 runs (72 to 80 atoms): 601 to 2,320 s each on 16 vCPUs (AMD EPYC, Intel Xeon).", "relaxations with the learned potential PET-MAD, 5 runs (72 to 80 atoms): 45 to 70 s each on 8 vCPUs (AMD EPYC, Intel Xeon).", "a film's single points in VASP, in r²SCAN+rVV10, r²SCAN, PBEsol and the LDA, with Bader's charges by critic2, 2 runs (72 to 80 atoms): 1,761 to 1,925 s each on 16 vCPUs (AMD EPYC, Intel Xeon).", "a film's one-shot HSE06 single point in VASP, after one in r²SCAN+rVV10, 2 runs (72 to 80 atoms): 1,178 to 1,188 s each on 32 vCPUs (AMD EPYC, Intel Xeon).", "a crystal's single points in VASP, in r²SCAN+rVV10, r²SCAN, PBEsol and the LDA, with Bader's charges by critic2 (24 atoms): 332 s on 8 vCPUs (AMD EPYC).", "a crystal's one-shot HSE06 single point in VASP, after one in r²SCAN+rVV10, 2 runs (24 atoms): 238 to 367 s each on 16 vCPUs (AMD EPYC).", "a crystal's single points in VASP, in r²SCAN+rVV10, r²SCAN, PBEsol and the LDA, with Bader's charges by critic2, 2 runs (12 to 24 atoms): 176 to 325 s each on 16 vCPUs (AMD EPYC).", "a crystal's one-shot HSE06 single point in VASP, after one in r²SCAN+rVV10 (12 atoms): 135 s on 8 vCPUs (AMD EPYC).", "a molecule's r²SCAN+rVV10 relaxation in VASP, and its single points in the other functionals (2 atoms): 496 s on 16 vCPUs (AMD EPYC)."]}